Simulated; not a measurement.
{"formula": "Mg4ZrTa3N8", "space_group": "R-3m", "property": "electric field gradients and quadrupole couplings", "method": {"name": "r²SCAN", "program": "dft", "known_error": "In our tests on 74 crystals, 83 quadrupole couplings of various elements lay typically 10% from the measured ones, and within 25% four times in five, though small ones can be far off."}, "notes": ["The gradients are for atoms at rest. Vzz is the tensor's principal value of largest size. A coupling is the size of eQVzz/h, for the isotope's tabulated quadrupole moment Q (Stone, IAEA, INDC(NDS)-0833, 2021). A site's number counts its element's sites in the structure's order.", "Spin–orbit coupling is left out, which can move the gradients at and beside Ta. In our tests it moved some heavy elements' by next to nothing, and Bi's in Bi₂Se₃ by over half."], "caution": "Some of these results are doubtful; see the notes after them.", "structure": {"cell": {"a": 6.172, "c": 15.453}, "sites": [["Mg", "3a", 0, 0, 0], ["Mg", "9e", 0.5, 0, 0], ["Zr", "3b", 0, 0, 0.5], ["Ta", "9d", 0.5, 0, 0.5], ["N", "6c", 0, 0, 0.2475], ["N", "18h", 0.1627, 0.8373, 0.0859]], "relaxed_in": "r²SCAN", "starting_structure": "a calculated one from the Alexandria database"}, "values": {"sites": {"Mg1": {"Vzz_1e21_V_per_m2": 0.02}, "Mg2": {"Vzz_1e21_V_per_m2": -0.08, "asymmetry": 0.34, "isotope": "25Mg", "quadrupole_coupling_size_MHz": 0.372, "highest_NQR_line_MHz": 0.109}, "Zr": {"Vzz_1e21_V_per_m2": -0.45, "asymmetry": 0.0, "isotope": "91Zr", "quadrupole_coupling_size_MHz": 1.92, "highest_NQR_line_MHz": 0.577}, "Ta": {"Vzz_1e21_V_per_m2": -5.61, "asymmetry": 0.79, "isotope": "181Ta", "quadrupole_coupling_size_MHz": 430, "highest_NQR_line_MHz": 85.9}, "N1": {"Vzz_1e21_V_per_m2": -0.25, "asymmetry": 0.0, "Vzz_axis": "along c", "isotope": "14N", "quadrupole_coupling_size_MHz": 0.122, "highest_NQR_line_MHz": 0.092}, "N2": {"Vzz_1e21_V_per_m2": -0.8, "asymmetry": 0.48, "Vzz_axis": "along its bonds to Mg and Zr", "isotope": "14N", "quadrupole_coupling_size_MHz": 0.393, "highest_NQR_line_MHz": 0.343}}}, "ground_state": {"method": "r²SCAN", "program": "dft", "energy_above_hull_meV_per_atom": 85, "magnetic_order": "none"}, "notes_on_the_results": {"notes": ["By Löwdin's projections, N1's p orbital along the axis of Vzz holds 1.53 electrons, and the two across it 1.50 each on average; N2's p orbital along the axis of Vzz holds 1.52 electrons, and the two across it 1.51 each on average. These counts move charge from anions to cations, so they compare only between sites with like neighbours, and to about 0.03 electron. In our tests an imbalance of under 0.2 electron followed the gradient poorly.", "At Mg1, Mg2, Zr and Ta, a coarser mesh of k-points may change the gradient by up to a quarter, or by 0.04 × 10²¹ V/m² where it is small.", "At Mg1 the asymmetry comes out as 0.00, and 25Mg's coupling and highest NQR line as 0.117 and 0.035 MHz. Only Vzz is given as a value, and it shows only that the gradient is near zero, since in a metal so small a one may be mostly the k-mesh's noise."]}, "run_times": {"this_property": ["r²SCAN single point with electric field gradients (16 atoms, 11×11×11 k-mesh): 11 s on 16 vCPUs (AMD EPYC).", "r²SCAN single point with electric field gradients (16 atoms, 8×8×8 k-mesh): 17 s on 4 vCPUs (AMD EPYC).", "r²SCAN single point (16 atoms, 11×11×11 k-mesh): 15 s on 16 vCPUs (AMD EPYC).", "Together these used 8.1 vCPU-minutes."]}}